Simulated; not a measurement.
{"formula": "Ca2MgAsP", "space_group": "Cmc2_1", "property": "electronic permittivity and Born charges", "method": {"name": "HSE06 perturbation theory, with the ions held, on the structure from r²SCAN", "program": "dft", "known_error": "In our tests of HSE06 on 19 crystals without moments, the electronic permittivity was typically 2% from the measured one, and at worst 35% too low."}, "notes": ["The indices and the reflectance, at normal incidence, hold well below the gap and above the vibrations, and the polarisability is by Clausius and Mossotti's relation. A single permittivity is a mean over directions, and the single index and the reflectance follow from the mean electronic permittivity. The principal indices are listed lowest first, and the birefringence is their spread.", "Tensors have x along a and y in the plane of a and b, and a Born tensor is that of the atom at its site's listed position, with a row for each direction of the field. An element's sites are numbered in the structure's order.", "The structure's stability wasn't tested in HSE06.", "The remaining notes are on the crystal's structure and ground state.", "The gap in r²SCAN is typically 20 to 30% too narrow, by our tests."], "structure": {"cell": {"a": 4.219, "b": 15.943, "c": 7.286}, "sites": [["Ca", "4a", 0, 0.0388, 0], ["Ca", "4a", 0, 0.2051, 0.35], ["Mg", "4a", 0, 0.4016, 0.1576], ["As", "4a", 0, 0.4375, 0.7951], ["P", "4a", 0, 0.1755, 0.7465]], "relaxed_in": "r²SCAN", "starting_structure": "a calculated one from the Open Quantum Materials Database"}, "values": {"electronic_permittivity": 7.27, "refractive_index": 2.7, "principal_refractive_indices": [2.69, 2.699, 2.699], "birefringence": 0.009, "reflectance_below_the_gap": 0.211, "electronic_polarisability_Å3_per_formula_unit": 19.8, "electronic_permittivity_tensor": [[7.29, 0, 0], [0, 7.24, 0], [0, 0, 7.28]], "born_charges_e": [{"site": "Ca1", "mean": 2.05, "tensor": [[2.24, 0, 0], [0, 1.57, -0.12], [0, -0.11, 2.36]]}, {"site": "Ca2", "mean": 2.33, "tensor": [[2.32, 0, 0], [0, 2.83, -0.38], [0, -0.38, 1.86]]}, {"site": "Mg", "mean": 1.68, "tensor": [[1.8, 0, 0], [0, 1.53, -0.05], [0, 0.14, 1.69]]}, {"site": "As", "mean": -2.97, "tensor": [[-3.09, 0, 0], [0, -2.71, 0.43], [0, 0.15, -3.1]]}, {"site": "P", "mean": -3.1, "tensor": [[-3.27, 0, 0], [0, -3.22, -0.24], [0, -0.06, -2.81]]}]}, "ground_state": {"method": "r²SCAN", "program": "dft", "energy_above_hull_meV_per_atom": 0, "magnetic_order": "none"}, "run_times": {"this_property": ["HSE06 single point (10 atoms, 24 k-points): 23 s on 16 vCPUs (Intel Xeon).", "HSE06 DFPT permittivity and Born charges with their ground state (10 atoms, 24 k-points, further k-points of its own for the field's response): 4.5 min on 16 vCPUs (Intel Xeon).", "Together these used 78 vCPU-minutes."]}}